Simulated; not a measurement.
{"formula": "BaSm2ZnO5", "space_group": "Pnma", "property": "the electronic and static permittivities, Born charges and optical vibrations at Γ", "method": {"name": "the dielectric response, starting from the crystal as relaxed in B3LYP", "program": "our DFT code", "run_in": "B3LYP", "by_quantity": ["birefringence: B3LYP, of the electrons alone, at long wavelengths; in size", "refractive index: B3LYP, of the electrons alone, at long wavelengths"], "in_general": "Perturbation theory gives the electronic permittivity and, except in most magnets, the Born charges. Where it can't take the ground state's functional, another stands in. Harmonic vibrations give the ions' part. Against measurements, r²SCAN's electronic permittivity was typically 5% off (HSE06's 2%), at worst 31% high or 66% low, and the top frequency 3%. Across 120 crystals, r²SCAN's static permittivity was typically 4% off below 20, and 21% above. Our DFT code gives the electrons' response and force constants. A repeat uses VASP. Our own scripts take slopes where runs give only forces or Berry phases, impose symmetry and sum rules, find the modes, and apply Gonze and Lee's formulas.", "caveats": ["Our DFT code calculated the response to a field and the vibrations at Γ by perturbation theory in B3LYP, for the relaxed crystal. The force constants come from a coarser k-mesh than usual, and are corrected by the change that r²SCAN shows between the two. The field's k-mesh was a little too coarse. So the response is corrected by two thirds of the change that r²SCAN shows from that mesh to a converged one, since HSE06's electronic permittivity changed by about that share in our tests.", "Our PAW files hold the 4f electrons of Sm in the core, as those of a trivalent ion, so its 4f moments and levels are left out unless a method treats that shell by name."]}, "structure": {"cell": {"a": 12.687, "b": 5.86, "c": 7.309}, "sites": [["Ba", "4c", 0.1002, 0.25, 0.077], ["Sm", "4c", 0.2081, 0.25, 0.6159], ["Sm", "4c", 0.4257, 0.25, 0.8968], ["Zn", "4c", 0.3516, 0.25, 0.3079], ["O", "4c", 0.4022, 0.25, 0.5657], ["O", "8d", 0.0668, 0.5058, 0.6645], ["O", "8d", 0.2247, 0.0044, 0.3505]], "relaxed_in": "B3LYP", "starting_structure": "a measured one from the Crystallography Open Database"}, "values": {"electronic_permittivity": 4.02, "static_permittivity": 25.8, "refractive_index": 2.005, "birefringence": 0.024, "lowest_optical_vibration_at_Γ_in_cm⁻¹": 28, "highest_vibration_at_Γ_without_the_longitudinal_shift_in_cm⁻¹": 576, "highest_vibration_at_Γ_with_the_longitudinal_shift_in_cm⁻¹": 578}, "notes_on_the_results": {"notes": ["Our DFT code calculated the response to a field and the vibrations at Γ by perturbation theory in B3LYP, for the relaxed crystal. The force constants come from a coarser k-mesh than usual, and are corrected by the change that r²SCAN shows between the two. The field's k-mesh was a little too coarse. So the response is corrected by two thirds of the change that r²SCAN shows from that mesh to a converged one, since HSE06's electronic permittivity changed by about that share in our tests. Uncorrected, its mean is 3.98.", "Electronic permittivity ε∞, with the ions held: 4.07 along a, 4.03 along b and 3.97 along c, with a mean of 4.02. Well below the gap and above the vibrations, the mean gives a refractive index of 2.005, and the birefringence is 0.024.", "Born charges in e, as means over directions, with their range over an element's sites: Ba +2.74, Sm +3.76 to +3.87, Zn +2.16, O −2.55 to −2.47.", "Static permittivity, with the ions free and the cell held: 23.5 along a, 32.2 along b and 21.8 along c, with a mean of 25.8. Of the 21.8 that the ions add to the mean, 3.61 comes from the vibration at 60 cm⁻¹ (kinetic energy 69% O and 23% Ba), 2.46 from that at 189 cm⁻¹ (86% O and 13% Sm) and 2.35 from that at 279 cm⁻¹ (78% O and 14% Zn). The lowest vibration that adds 0.1 or more is at 58 cm⁻¹ (73% Ba and 22% Sm), and adds 0.92. The polar vibrations' mean frequency, weighted by what each adds and taken over inverse squares, is 99 cm⁻¹.", "Optical vibrations at Γ, without the longitudinal shift, run from 28 to 576 cm⁻¹, and number 105. The lowest one's kinetic energy is 43% Sm, 35% O and 15% Ba, and the highest one's 99% O. With the field that a long polar wave brings, the highest frequency in any direction is 578 cm⁻¹."]}, "run_times": {"this_calculation": ["Our DFT code, B3LYP DFPT Γ-point phonons with their ground state (36 atoms, 8 k-points): 40 min on 32 vCPUs (Intel Xeon).", "Our DFT code, r²SCAN DFPT Γ-point phonons with their ground state, 2 runs (36 atoms): 4.9 min (8 k-points) and 11 min (16 k-points) on 16 vCPUs (AMD EPYC).", "Our DFT code, B3LYP single point (36 atoms, 6 k-points): 2.3 min on 16 vCPUs (AMD EPYC).", "Our DFT code, B3LYP DFPT permittivity and Born charges with their ground state (36 atoms, 6 k-points): 6.8 min on 16 vCPUs (AMD EPYC).", "Our DFT code, r²SCAN DFPT permittivity and Born charges with their ground state, 2 runs (36 atoms): 65 s (6 k-points) and 4.2 min (16 k-points, 72-point k-mesh for the field's response in a reduced basis) on 16 vCPUs (AMD EPYC).", "Together these used 29 vCPU-hours."]}}